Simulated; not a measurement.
{"formula": "Ag2CdSiTeSe3", "space_group": "Cm", "property": "relaxed structure and formation energy", "method": {"name": "r²SCAN+rVV10", "program": "dft", "known_error": "On compounds with a large volume per atom in our tests, it missed measured formation enthalpies by 0.06 eV per atom and volumes by 1.7% on average. Its competing phases and elements may have used any of our builds. Put on one zero, their energies agreed within 0.13 meV per atom in nine of ten, but about one magnetic run in fifty ended in another state."}, "notes": ["A learned potential took the relaxation's first steps, and DFT finished it. No distortion of lower symmetry was looked for, except any that an order of spins or orbitals brings, so the crystal may be unstable against one.", "The values with spin–orbit coupling rest on a further run, with no atom moved. All the others leave it out.", "The hull is built from a list of measured and predicted phases of these elements, in the same method. Most of those were relaxed by a learned potential and then loosely by DFT, which in a few left the potential's cell as it was.", "In our tests the cohesive energies of 22 transition metals missed by 0.4 eV per atom on average, and a compound carries its elements' errors in proportion.", "A label such as Se1 counts that element's sites, in the structure's order.", "The formation energy is relative to fcc Ag, hcp Cd, diamond Si, trigonal Te and trigonal Se.", "Our list of phases has no other structure of this formula, so none was compared.", "r²SCAN+rVV10 puts Cu's and Ag's filled d levels too high, so such a compound's gap is typically 0.6 to 1.1 eV too narrow, and can close."], "caution": "Some of these results are doubtful; see the notes after them.", "structure": {"cell": {"a": 8.453, "b": 8.272, "c": 7.328, "beta": 124.04}, "sites": [["Ag", "4b", 0, 0.2284, 0], ["Cd", "2a", 0.4725, 0, 0.4823], ["Si", "2a", 0.965, 0, 0.4795], ["Te", "2a", 0.3234, 0, 0.7419], ["Se", "2a", 0.8543, 0, 0.7006], ["Se", "4b", 0.3675, 0.2787, 0.2518]], "relaxed_in": "r²SCAN+rVV10", "before_relaxation": {"source": "a calculated one from the Open Quantum Materials Database", "space_group": "Cm", "cell": {"a": 8.601, "b": 8.458, "c": 7.443, "beta": 124.74}, "sites": [["Ag", "4b", 0, 0.2341, 0], ["Cd", "2a", 0.4944, 0, 0.4812], ["Si", "2a", 0.9803, 0, 0.4803], ["Te", "2a", 0.3404, 0, 0.736], ["Se", "2a", 0.8781, 0, 0.709], ["Se", "4b", 0.3733, 0.2797, 0.2517]]}}, "values": {"formation_energy_eV_per_atom": -0.344, "energy_above_hull_meV_per_atom": 62, "cohesive_energy_eV_per_atom": 3.23, "band_gap_eV": 0.67, "gap_is_direct": false, "least_direct_gap_eV": 0.73, "density_g_per_cm3": 5.64, "volume_Å3_per_atom": 26.54, "magnetic_order": "none", "formation_energy_with_spin_orbit_eV_per_atom": -0.34, "band_gap_with_spin_orbit_eV": 0.66, "least_direct_gap_with_spin_orbit_eV": 0.68, "dimensions_of_bonding": 3, "is_polar": true, "nearest_neighbours_Å": {"Si–Se": 2.28, "Si–Te": 2.52, "Ag–Se": 2.61, "Cd–Se": 2.68}, "neighbours": {"Ag": "3 Se (1 at 2.61, 1 at 2.62 and 1 at 2.64 Å) and 1 Te at 2.77 Å [AgSe₃Te tetrahedron, angles 101 to 121°]", "Cd": "3 Se (1 at 2.68 and 2 at 2.70 Å) and 1 Te at 2.81 Å [CdSe₃Te tetrahedron, angles 104 to 117°]", "Si": "3 Se (1 at 2.28 and 2 at 2.30 Å) and 1 Te at 2.52 Å [SiSe₃Te tetrahedron, angles 105 to 113°]", "Te": "1 Si at 2.52 Å, 2 Ag at 2.77 Å and 1 Cd at 2.81 Å", "Se1": "1 Si at 2.28 Å, 2 Ag at 2.62 Å and 1 Cd at 2.68 Å", "Se2": "1 Si at 2.30 Å, 2 Ag at 2.61 and 2.64 Å and 1 Cd at 2.70 Å"}, "shortest_distances_of_other_pairs_Å": {"Ag–Ag": 3.78}, "lowest_mixture_of_other_formulas": [{"formula": "Ag2Te", "space_group": "P2_1/c", "share_of_atoms": 0.375, "formation_energy_eV_per_atom": -0.081, "structure_is_from": "the Materials Project"}, {"formula": "Cd4SiSe6", "space_group": "Cc", "share_of_atoms": 0.344, "formation_energy_eV_per_atom": -0.682, "structure_is_from": "the Materials Project"}, {"formula": "SiSe2", "space_group": "P2_1/c", "share_of_atoms": 0.281, "formation_energy_eV_per_atom": -0.504, "structure_is_by_analogy": true}], "energy_above_that_mixture_meV_per_atom": 62}, "notes_on_the_results": {"notes": ["With a gap as narrow as this crystal's, r²SCAN+rVV10 can put the wrong valley lowest, as it does in Ge.", "Through its 1 Te and 3 Se, Ag shares corners with 4 Ag (Ag–Se/Te–Ag 92 to 108°), 4 Cd and 4 Si. Through its 1 Te and 3 Se, Cd shares corners with 8 Ag and 4 Si. Through its 1 Te and 3 Se, Si shares corners with 8 Ag and 4 Cd.", "The SiSe₂ in the mixture lies 15 meV per atom below a measured form, which is in space group Ibam (COD 2107125).", "No moments survive from a start with parallel spins.", "The band gap is indirect, from a point near k = (0.86, 0, −0.25) to Γ. The least direct gap lies at Γ. Here k is in the reciprocal axes of the conventional cell."]}, "run_times": {"relaxation_and_ground_state": ["The learned potential PET-MAD, first guess at the structure, which DFT may not use (8 atoms): 16 s on 4 vCPUs (Intel Xeon).", "r²SCAN+rVV10 single point, 4 runs (8 atoms): from 19 s (180 k-points) to 42 s (256 k-points) on 4 vCPUs, summing to 2.0 min.", "r²SCAN+rVV10 relaxation (8 atoms, 100 k-points, 5 steps): 41 s on 4 vCPUs (Intel Xeon Platinum 8488C).", "r²SCAN+rVV10 single point with band energies, 3 runs (8 atoms, 120 k-points): from 21 s (bands at 15 k-points) to 1.7 min (bands at 195 k-points) on 4 vCPUs, summing to 2.4 min.", "r²SCAN+rVV10+SOC single point with band energies (8 atoms, 60 k-points, bands at 10 k-points): 31 s on 4 vCPUs (AMD EPYC 9R45).", "Together these used 24 vCPU-minutes."]}}